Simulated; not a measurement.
{"formula": "InTi3S6", "space_group": "P-3m1", "property": "plasma frequency and Fermi velocity", "method": {"name": "r²SCAN+rVV10", "program": "The DFT code and BoltzTraP2 26.3.1", "known_error": "In our tests on 28 metals, its plasma frequencies missed the measured ones by 13% in the median and were mostly too high, most of all in the magnets Fe and FeSn, at 1.7 and 2.6 times the measured."}, "notes": ["BoltzTraP2 interpolated the bands from 347 irreducible k-points. The sums over the Fermi surface are at 300 K, without spin–orbit coupling. The plasma frequency is Drude's, unscreened. All electrons are taken to have one mean free path λ, which isn't calculated. Correlations that make electrons heavier are left out."], "caution": "The crystal's structure or ground state is in some doubt; see the notes after the results.", "structure": {"cell": {"a": 3.404, "c": 19.628}, "sites": [["In", "1a", 0, 0, 0], ["Ti", "1b", 0, 0, 0.5], ["Ti", "2c", 0, 0, 0.2093], ["S", "2d", "1/3", "2/3", 0.1348], ["S", "2d", "1/3", "2/3", 0.4282], ["S", "2d", "1/3", "2/3", 0.7201]], "relaxed_in": "r²SCAN+rVV10", "starting_structure": "a calculated one, made by putting other elements into a structure from the Materials Project or the Crystallography Open Database and relaxing it with the learned potential PET-OMat"}, "values": {"plasma_frequency_eV": 2.63, "rms_fermi_velocity_1e5_m_per_s": 4.17, "resistivity_times_mean_free_path_1e-16_ohm_m2": 32.7, "lowest_plasma_frequency_eV": 0.58, "highest_plasma_frequency_eV": 3.19, "resistivity_times_mean_free_path_along_best_axis_1e-16_ohm_m2": 22.4, "resistivity_times_mean_free_path_along_worst_axis_1e-16_ohm_m2": 406}, "ground_state": {"method": "r²SCAN+rVV10", "program": "dft", "energy_above_hull_meV_per_atom": 62, "magnetic_order": "none"}, "notes_on_the_results": {"notes": ["The plasma frequency is 3.19 eV in the ab plane and 0.58 along c, with a root mean square of 2.63. On their own k-mesh, these sums have 0.30 states per eV and atom at the Fermi level.", "The resistivity times λ is 22.4 × 10⁻¹⁶ Ω m² in the ab plane and 406 along c, with a harmonic mean of 32.7.", "The remaining notes are on the crystal's structure and ground state.", "The crystal's relaxation moved far from the starting structure."]}, "run_times": {"this_property": ["r²SCAN+rVV10 single point with band energies, 5 runs (10 atoms, 288 k-points): from 7 s (bands at 48 k-points) to 17 s (bands at 320 k-points) on 16 vCPUs, summing to 55 s.", "BoltzTraP2, band interpolation and Boltzmann transport, 3 runs (10 atoms, 8 bands): from 4 s (150 irreducible k-points) to 6 s (347 irreducible k-points) on 4 vCPUs (AMD EPYC), summing to 15 s.", "Together these used 16 vCPU-minutes."]}}